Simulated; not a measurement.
{"formula": "AcAlSeO6", "space_group": "P312", "property": "Bader charges", "method": {"name": "r²SCAN, with Bader's analysis of the density", "program": "our DFT code", "known_error": "In our tests on over 100 crystals, our DFT code's and VASP's mean charges of an element differed by 0.01 e in the median, and by about 0.3 e at most, in perchlorates, where our DFT code's match a calculation with all the electrons."}, "notes": ["A Bader charge is not an oxidation state: in a salt it's usually smaller, and in an alloy it also counts how the atoms share the space.", "Our own script averages the atoms' charges, and gives any maximum of the density on a bond between two like atoms of a non-metal or metalloid to those atoms.", "The values leave out spin–orbit coupling.", "The remaining notes are on the crystal's structure and ground state.", "The gap in r²SCAN is typically 20 to 30% too narrow, by our tests."], "values": {"mean_charges_e": {"Al": 2.59, "Ac": 2.43, "Se": 2.92, "O": -1.32}, "mean_basin_volumes_Å3": {"Al": 3.2, "Ac": 22.2, "Se": 6.3, "O": 13.7}}, "structure": {"cell": {"a": 4.936, "c": 5.391}, "sites": [["Al", "1a", 0, 0, 0], ["Ac", "1d", "1/3", "2/3", 0.5], ["Se", "1e", "2/3", "1/3", 0], ["O", "6l", 0.3474, 0.0587, 0.1923]], "relaxed_in": "r²SCAN", "starting_structure": "a calculated one from the Alexandria database"}, "ground_state": {"method": "r²SCAN", "program": "our DFT code", "energy_above_hull_meV_per_atom": 48, "magnetic_order": "none"}, "run_times": {"this_property": ["Our DFT code, r²SCAN single point with Bader charges (9 atoms, 448 k-points): 31 s on 4 vCPUs (Intel Xeon)."]}}